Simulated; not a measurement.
{"formula": "Pa4OsRh3", "space_group": "Pmm2", "property": "plasma frequency and Fermi velocity", "method": {"name": "r²SCAN", "program": "The DFT code and BoltzTraP2 26.3.1", "known_error": "In our tests on 28 metals, its plasma frequencies missed the measured ones by 13% in the median and were mostly too high, most of all in the magnets Fe and FeSn, at 1.7 and 2.6 times the measured."}, "notes": ["BoltzTraP2 interpolated the bands from 1404 irreducible k-points. The sums over the Fermi surface are at 300 K, without spin–orbit coupling. The plasma frequency is Drude's, unscreened. All electrons are taken to have one mean free path λ, which isn't calculated. Correlations that make electrons heavier are left out.", "In reality an actinide's 5f bands are much changed by spin–orbit coupling and by correlation, which are left out, so these figures are only a rough guide wherever those bands reach the Fermi level.", "The remaining notes are on the crystal's structure and ground state.", "Few compounds of Pa have been made, so a missing competing phase is likelier than usual.", "DFT can miss strong correlation in the 5f bands of protactinium, so the real states at the Fermi level may be quite different."], "values": {"plasma_frequency_eV": 4.23, "rms_fermi_velocity_1e5_m_per_s": 3.63, "resistivity_times_mean_free_path_1e-16_ohm_m2": 11.0, "lowest_plasma_frequency_eV": 3.08, "highest_plasma_frequency_eV": 5.0, "resistivity_times_mean_free_path_along_best_axis_1e-16_ohm_m2": 8.34, "resistivity_times_mean_free_path_along_worst_axis_1e-16_ohm_m2": 19.9}, "structure": {"cell": {"a": 3.796, "b": 3.991, "c": 11.191}, "sites": [["Pa", "1a", 0, 0, 0], ["Pa", "1b", 0, 0.5, 0.2756], ["Pa", "1c", 0.5, 0, 0.5062], ["Pa", "1d", 0.5, 0.5, 0.7764], ["Os", "1a", 0, 0, 0.7409], ["Rh", "1b", 0, 0.5, 0.5368], ["Rh", "1c", 0.5, 0, 0.2416], ["Rh", "1d", 0.5, 0.5, 0.0431]], "relaxed_in": "r²SCAN", "starting_structure": "a calculated one from the Alexandria database"}, "ground_state": {"method": "r²SCAN", "program": "dft", "energy_above_hull_meV_per_atom": 5, "magnetic_order": "none"}, "notes_on_the_results": {"notes": ["The plasma frequency is 5.00 eV along b, 4.38 along a and 3.08 along c, with a root mean square of 4.23. On their own k-mesh, these sums have 1.10 states per eV and atom at the Fermi level.", "The resistivity times λ is 8.34 × 10⁻¹⁶ Ω m² along b, 9.83 along a and 19.9 along c, with a harmonic mean of 11.0."]}, "run_times": {"this_property": ["r²SCAN single point with band energies (8 atoms, 270 k-points, bands at 90 k-points): 47 s on 4 vCPUs (Intel Xeon).", "r²SCAN single point with band energies, 7 runs (8 atoms, 270 k-points): from 17 s (bands at 225 k-points) to 52 s (bands at 702 k-points) on 16 vCPUs (Intel Xeon), summing to 3.9 min.", "BoltzTraP2, band interpolation and Boltzmann transport, 4 runs (8 atoms, 12 bands): from 5 s (90 irreducible k-points) to 13 s (1,404 irreducible k-points) on 4 vCPUs (AMD EPYC), summing to 31 s.", "Together these used 68 vCPU-minutes."]}}